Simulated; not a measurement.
{"formula": "U(BH4)3", "space_group": "Fm-3c", "property": "band gap", "method": {"name": "HSE06, without phonons or spin–orbit coupling", "program": "dft", "known_error": "We have no test on such magnets, and in our tests on four magnetic dioxides of actinides HSE06 missed the measured gap by 0.3 eV on average."}, "notes": ["Spin–orbit coupling, which is left out, splits a partly filled f shell, and may change this gap markedly.", "The remaining notes are on the crystal's structure and ground state.", "A partly filled 5f shell has several states in r²SCAN, and a calculation can end in one that is up to 0.1 eV per atom above the lowest, with another gap and another ranking of the magnetic orders.", "The ground state's moments on uranium are the spins alone, without the orbital moments that spin–orbit coupling brings. The real moments on uranium, and their order, may be quite different, or they may vanish.", "r²SCAN puts the filled 5f levels of uranium too high and the empty ones too low, so the real gap may be much wider than r²SCAN's.", "r²SCAN can choose the wrong magnetic order, or give one to a crystal that really has none."], "values": {"band_gap_eV": 2.4, "gap_type": "direct", "valence_top_at": "Γ", "conduction_bottom_at": "Γ", "least_direct_gap_eV": 2.4, "band_gap_with_spin_orbit_eV": null}, "structure": {"cell": {"a": 11.362}, "sites": [["U", "8b", 0, 0, 0], ["B", "24c", 0.25, 0, 0], ["H", "96i", 0, 0.0898, 0.1897]], "relaxed_in": "r²SCAN", "starting_structure": "a calculated one from the Alexandria database"}, "ground_state": {"method": "r²SCAN", "program": "dft", "energy_above_hull_meV_per_atom": 0, "band_gap_eV": 1.38, "band_gap_with_spin_orbit_eV": 1.1, "magnetic_order": "ferromagnetic"}, "notes_on_the_results": {"notes": ["Both edges belong to the majority spin.", "The valence bands are as high at X, to within 0.01 eV.", "HSE06 with spin–orbit coupling isn't set up here for magnets. The change that the coupling makes in r²SCAN would leave a gap of 2.12 eV, but what it does to this partly filled shell there needn't hold in HSE06.", "The remaining notes are on the crystal's structure and ground state.", "The crystal's relaxation began in space group R-3c with 32 atoms in the primitive cell, and ended within 0.03 Å of the higher symmetry of space group Fm-3c."]}, "run_times": {"this_property": ["HSE06 single point with band energies, 2 runs (32 atoms, 3×3×3 k-mesh, bands at 3 k-points, spin-polarised): 96 s to 2.8 min each on 16 vCPUs (AMD EPYC).", "PBEsol+U single point, 2 runs (32 atoms, 2×2×2 k-mesh, spin-polarised): 10 to 13 s each on 4 vCPUs (Intel Xeon).", "PBEsol+U search for the lowest filling of the orbitals (32 atoms, 2×2×2 k-mesh, spin-polarised, light settings): 10 s on 4 vCPUs (Intel Xeon).", "Together these used 73 vCPU-minutes."]}}